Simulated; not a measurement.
{"formula": "Cs2Li2GeCl6", "space_group": "C2/m", "property": "electric field gradients and quadrupole couplings", "method": {"name": "r²SCAN+rVV10", "program": "dft", "known_error": "In our tests on 74 crystals, 83 quadrupole couplings of various elements lay typically 10% from the measured ones, and within 25% four times in five, though small ones can be far off."}, "notes": ["The gradients are for atoms at rest. Vzz is the tensor's principal value of largest size. A coupling is the size of eQVzz/h, for the isotope's tabulated quadrupole moment Q (Stone, IAEA, INDC(NDS)-0833, 2021). A site's number counts its element's sites in the structure's order.", "The remaining notes are on the crystal's structure and ground state.", "The gap of a halide in r²SCAN+rVV10 is typically 25 to 35% too narrow, by our tests."], "caution": "Some of these results are doubtful; see the notes after them.", "values": {"sites": {"Cs": {"Vzz_1e21_V_per_m2": 1.12, "asymmetry": 0.82, "isotope": "133Cs", "quadrupole_coupling_size_MHz": 0.093, "highest_NQR_line_MHz": 0.019}, "Li": {"Vzz_1e21_V_per_m2": 0.27, "asymmetry": 0.01, "isotope": "7Li", "quadrupole_coupling_size_MHz": 0.263, "highest_NQR_line_MHz": 0.132}, "Ge": {"Vzz_1e21_V_per_m2": 1.84, "asymmetry": 0.18, "isotope": "73Ge", "quadrupole_coupling_size_MHz": 8.74, "highest_NQR_line_MHz": 1.45}, "Cl1": {"Vzz_1e21_V_per_m2": 7.19, "asymmetry": 0.13, "Vzz_axis": "at 13° to its shortest bond (to Li)", "isotope": "35Cl", "quadrupole_coupling_size_MHz": 14.2, "highest_NQR_line_MHz": 7.13}, "Cl2": {"Vzz_1e21_V_per_m2": 6.65, "asymmetry": 0.33, "Vzz_axis": "at 46° to its shortest bond (to Li)", "isotope": "35Cl", "quadrupole_coupling_size_MHz": 13.1, "highest_NQR_line_MHz": 6.69}}}, "structure": {"cell": {"a": 12.87, "b": 7.349, "c": 7.496, "beta": 117.45}, "sites": [["Cs", "4i", 0.2232, 0, 0.6869], ["Li", "4i", 0.4233, 0, 0.2521], ["Ge", "2a", 0, 0, 0], ["Cl", "4i", 0.2339, 0, 0.1754], ["Cl", "8j", 0.0239, 0.2466, 0.2745]], "relaxed_in": "r²SCAN+rVV10", "starting_structure": "a calculated one from the Alexandria database"}, "ground_state": {"method": "r²SCAN+rVV10", "program": "dft", "energy_above_hull_meV_per_atom": 84, "magnetic_order": "none"}, "notes_on_the_results": {"notes": ["By Löwdin's projections, Cl1's p orbital along the axis of Vzz holds 1.77 electrons, and the two across it 1.89 each on average; Cl2's p orbital along the axis of Vzz holds 1.77 electrons, and the two across it 1.89 each on average. These counts move charge from anions to cations, so they compare only between sites with like neighbours, and to about 0.03 electron. In our tests an imbalance of under 0.2 electron followed the gradient poorly.", "Where the asymmetry is near 1, Vzz's sign and axis say little."]}, "run_times": {"this_property": ["r²SCAN+rVV10 single point with electric field gradients (11 atoms, 120 k-points): 6 s on 16 vCPUs (Intel Xeon).", "r²SCAN+rVV10 single point (11 atoms, 120 k-points): 8 s on 16 vCPUs (Intel Xeon).", "Together these used 3.7 vCPU-minutes."]}}